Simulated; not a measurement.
{"formula": "Cu2CdSnTe2S2", "space_group": "Fmm2", "property": "point defect", "of": {"defect": "N on Te's site"}, "method": {"name": "HSE06 supercell at one k-point, with the atoms held where r²SCAN+rVV10 left them after a search in PBEsol, and corrected for its size", "program": "VASP 6.6.1, with our DFT code for the band gap and the permittivities, our DFT code for the step to the valence-band top, and pydefect 0.10.1 for the correction", "known_error": "Only two deep acceptors' levels were checked, which were 0.06 and 0.13 eV deeper than measured; those tests had no host whose gap r²SCAN closes. Any check of this hybrid's levels against measurement, here or in the notes, used r²SCAN's step from the supercell's highest filled level to the valence-band top. None was repeated with the hybrid's own step, which is used here. That step is calculated in our DFT code, and is taken to be the same in VASP."}, "notes": ["Charges from +1 to −1 were calculated, in a supercell of 48 atoms whose images lie 11.0 Å apart. There, at one mean-value k-point, away from Γ, VASP relaxed eight defect structures with PBEsol, and then, with r²SCAN+rVV10, the best at each charge that the defect held. A relaxation stops, often at its first step in the second functional, once it is predicted to gain under 4 meV more in the first or 8 meV in the second, and that gain is counted. One that runs out of steps may have up to 50 meV left. The size correction (after Kumagai and Oba) uses a static permittivity of 12.0 to 13.9 by axis, from our DFT code's perturbation theory with r²SCAN. That functional gives this crystal a direct gap of only 0.06 eV, so the permittivity is a rough one, from a coarse k-mesh that avoids the points of high symmetry.", "A shallow level's depth isn't the hybrid's own, since the model takes its mass and permittivity from the study in r²SCAN.", "The remaining notes are on the crystal's structure and ground state.", "r²SCAN+rVV10 puts Cu's and Ag's filled d levels too high, so such a compound's gap is typically 0.6 to 1.1 eV too narrow, and can close."], "caution": "Some of these results are doubtful; see the notes after them.", "values": {"host_band_gap_eV": 0.56, "stable_charges": [0, -1], "transition_levels": [{"charges": "0/-1", "above_valence_band_eV": 0.03, "below_conduction_band_eV": 0.53, "kind": "shallow acceptor"}]}, "structure": {"cell": {"a": 8.31, "b": 8.333, "c": 11.581}, "sites": [["Cu", "8b", 0.25, 0.25, 0], ["Cd", "4a", 0, 0, 0.2059], ["Sn", "4a", 0, 0, 0.7189], ["Te", "8c", 0, 0.247, 0.3694], ["S", "8d", 0.2372, 0, 0.5879]], "relaxed_in": "r²SCAN+rVV10", "starting_structure": "a calculated one from the Open Quantum Materials Database"}, "ground_state": {"method": "r²SCAN+rVV10", "program": "our DFT code", "energy_above_hull_meV_per_atom": 58, "magnetic_order": "none"}, "notes_on_the_results": {"notes": ["VASP then ran HSE06 on two of the defect's structures and on the perfect cell, with the atoms held. Those are the states that were stable in r²SCAN or might become so, and the hybrid hasn't tested any other charge. The valence-band top is the perfect cell's highest level, moved by HSE06's own step from its k-point to the true top, and the gap of 0.6 eV is HSE06's by our DFT code. Spin–orbit coupling is left out, and may narrow that gap by up to a few tenths of an eV. The step from the perfect cell's highest filled level to the valence-band top is 0.28 eV, by two HSE06 runs in our DFT code on r²SCAN+rVV10's structures: the perfect supercell at its one k-point, and the crystal's own cell on a k-mesh. Having only one k-point shifts that level, usually downwards through the exact exchange, and counting the step from it cancels that error.", "As the Fermi level rises through the gap, the defect's charge goes from 0 to −1. (0/−1) is shallow: no deeper state of its hole was found, and a hydrogen-like model with a calculated band mass of 0.37 free-electron masses binds it by roughly 0.03 eV. No positive state was found to be stable in the gap.", "Counting from the valence-band top, the study from r²SCAN+rVV10's energies, in the same gap, has (0/−1) shallow, about 0.03 eV from the valence-band top by a hydrogen-like model.", "At a charge of −1, it has 2 Cu at 1.95 Å, 1 Sn at 2.05 Å and 1 Cd at 2.22 Å, where Te had 2 Cu at 2.57 Å, 1 Sn at 2.73 Å and 1 Cd at 2.80 Å, and lies 0.3 Å off the site, and 2 Cu atoms have moved 0.7 to 0.8 Å towards the defect's site.", "At a charge of −1, HSE06 leaves a force of 0.8 eV/Å, net of any in the perfect cell, on an atom, so that state might gain up to some tenths of an eV by relaxing.", "With so narrow a gap in r²SCAN the bands are far from parabolic, so the band mass is rough, and so is a shallow level's depth. Only the nearest neighbours are listed, so longer bonds may be left out."]}, "run_times": {"this_property": ["Our DFT code, r²SCAN single point, 2 runs (8 atoms): 5 s (4×4×4 k-mesh) and 51 s (432 k-points) on 4 vCPUs.", "Our DFT code, r²SCAN single point with band energies, 4 runs (8 atoms): from 8 s (5×5×5 k-mesh, bands at 4 k-points) to 50 s (245 k-points, bands at 183 k-points) on 4 vCPUs, summing to 96 s.", "Our DFT code, HSE06 single point with band energies, 2 runs (8 atoms, 75 k-points): 56 s (bands at 4 k-points) and 86 s (bands at 2 k-points) on 16 vCPUs.", "Our DFT code, HSE06 single point (8 atoms, 75 k-points): 65 s on 16 vCPUs (Intel Xeon).", "Our DFT code, r²SCAN DFPT permittivity and Born charges with their ground state (8 atoms, 45 k-points): 9.7 min on 4 vCPUs (Intel Xeon Platinum 8488C).", "Our DFT code, r²SCAN DFPT Γ-point phonons with their ground state (8 atoms, 45 k-points): 7.8 min on 16 vCPUs (AMD EPYC).", "pydefect, finite-size charge corrections, 8 runs: 2 to 3 s each on 4 vCPUs, summing to 18 s.", "Our DFT code, HSE06 single point of the perfect supercell for the step to the valence-band top (48 atoms, 1 k-point): 56 s on 16 vCPUs (Intel Xeon).", "Our DFT code, HSE06 single point with band edges for the step to the valence-band top (8 atoms, 125 k-points): 31 s on 16 vCPUs (Intel Xeon).", "Its runs, timed or not, include those on the perfect crystal, and the semilocal search for the defect's structures."]}}